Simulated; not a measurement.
{"formula": "Sr6Y2Ga4O15", "space_group": "C2", "property": "point defect", "of": {"defect": "Y on Ga's site", "site": ["Ga", "4c", 0.0124, 0.51, 0.2348]}, "method": {"name": "HSE06 supercell at one k-point, with the atoms held where r²SCAN left them after a search in PBEsol, and corrected for its size", "program": "VASP 6.6.1, with our DFT code for the band gap and the permittivities, and pydefect 0.10.1 for the correction", "known_error": "This sort of defect wasn't checked systematically, but donors' levels deeper than 0.1 eV were 0.3 eV from measured ones on average, and anion vacancies' 0.5 eV; it binds localised holes less deeply than our study in r²SCAN, by up to 2 eV in the widest gaps."}, "notes": ["VASP then ran HSE06 on six of the defect's structures and on the perfect cell, with the atoms held. Those are the states that were stable in r²SCAN or might become so, and the hybrid hasn't tested any other charge. The valence-band top is the perfect cell's highest level, moved by r²SCAN's step from its k-point to the true top, and the gap of 5.2 eV is HSE06's by our DFT code.", "An electron that might trap itself beside it wasn't sought. This Y has its usual valence at a charge of 0, so at −2 the last electrons may be trapped on the host's atoms beside it. This Y has no valence electron left to give once the defect's charge is 0, so at +2 the further holes are on the host's atoms. Only the nearest neighbours are listed, so longer bonds may be left out.", "The remaining notes are on the crystal's structure and ground state.", "The gap in r²SCAN is typically 20 to 30% too narrow, by our tests."], "caution": "Some of these results are doubtful; see the notes after them.", "structure": {"cell": {"a": 17.705, "b": 5.808, "c": 7.825, "beta": 90.61}, "sites": [["Sr", "2a", 0, 0, 0], ["Sr", "2b", 0, 0.9406, 0.5], ["Sr", "4c", 0.1581, 0.5839, 0.97], ["Sr", "4c", 0.1764, 0.562, 0.503], ["Y", "4c", 0.1569, 0.0553, 0.2458], ["Ga", "4c", 0.0124, 0.51, 0.2348], ["Ga", "4c", 0.1898, 0.0695, 0.7585], ["O", "2a", 0, 0.5402, 0], ["O", "4c", 0.0404, 0.2116, 0.2696], ["O", "4c", 0.0738, 0.6372, 0.6862], ["O", "4c", 0.0919, 0.718, 0.2659], ["O", "4c", 0.1356, 0.0378, 0.9558], ["O", "4c", 0.1631, 0.0563, 0.5302], ["O", "4c", 0.2331, 0.3515, 0.2222], ["O", "4c", 0.2378, 0.3517, 0.7705]], "relaxed_in": "r²SCAN", "starting_structure": "a guess, made by putting other elements into another crystal's structure, and relaxing or resizing it with learned potentials"}, "values": {"host_band_gap_eV": 5.23, "stable_charges": [2, 0, -2], "further_charges_may_be_stable": true, "transition_levels": [{"charges": "+2/0", "above_valence_band_eV": 1.05, "below_conduction_band_eV": 4.18}, {"charges": "0/-2", "above_valence_band_eV": 4.73, "below_conduction_band_eV": 0.5}]}, "ground_state": {"method": "r²SCAN", "program": "our DFT code", "energy_above_hull_meV_per_atom": 0, "magnetic_order": "none"}, "notes_on_the_results": {"notes": ["Charges from +2 to −2 were calculated, in a supercell of 81 atoms whose images lie 9.7 Å apart. There, at one mean-value k-point, away from Γ, VASP relaxed 18 defect structures with PBEsol, and then, with r²SCAN, the best at each charge that the defect held. A relaxation stops, often at its first step in the second functional, once it is predicted to gain under 4 meV more in the first or 8 meV in the second, and that gain is counted. One that runs out of steps may have up to 50 meV left. The size correction (after Kumagai and Oba) uses a static permittivity of 14 to 26 by axis. Of two sites it is on the one that is lowest at a charge of 0, by 0.53 eV in PBEsol. Its other charges were started only there, and on another site its levels may differ.", "As the Fermi level rises through the gap, the defect's charge goes from +2 to 0, then −2. (+2/0) lies 1.05 eV above the valence-band top and 4.18 eV below the conduction-band bottom. It takes more than one electron at once, but there the charge +1 lies 0.00 eV higher, so near that a negative U isn't shown. (0/−2) lies 4.73 eV above the valence-band top and 0.50 eV below the conduction-band bottom. It takes more than one electron at once (negative U), and there the charge −1 lies 0.91 eV higher.", "Counting from the valence-band top, the study from r²SCAN's energies, in the same gap, has (+2/+1) unsettled at 0.48 eV; (+1/0) at 1.42 eV; (0/−2) at 4.65 eV. That study's energy at a charge of +1 isn't plain r²SCAN's, whose self-interaction tends to spread a carrier. The trapped hole's energy is taken from its orbital, as calculated in the same structure without that carrier.", "At a charge of 0, it has 5 O at 2.13 to 2.29 Å, where Ga had 4 O at 1.81 to 1.87 Å, and lies 0.5 Å off the site, and one O atom has moved 1.2 Å towards the defect's site. At a charge of −2, it has 4 O at 2.12 to 2.16 Å, where Ga had 4 O at 1.81 to 1.87 Å, and lies 0.4 Å off the site, and one O atom has moved 1.3 Å away from the defect's site. At a charge of +2, it has 5 O at 2.06 to 2.25 Å, where Ga had 4 O at 1.81 to 1.87 Å, and lies 0.6 Å off the site, and 2 O atoms have moved 1.1 to 1.2 Å off their sites, and two O have formed a bond of 1.54 Å.", "At a charge of +2, HSE06 leaves a force of 0.8 eV/Å, net of any in the perfect cell, on an atom, so that state might gain up to some tenths of an eV by relaxing. With self-interaction taken out, the study in r²SCAN traps a hole 1.42 eV from the valence-band top, at a charge of +1. Methods can differ by half an eV or more on such a carrier, even on one structure.", "At a charge of +2 at least one starting structure didn't settle, or rearranged the whole cell, and is left out.", "In the study in r²SCAN, the last hole at a charge of +2 is bound hardly more deeply, if at all, than one that traps itself in the perfect crystal, which gains 1.14 eV with its self-interaction avoided. So it may belong or pass to the host, and that charge may not be stable. In the study in r²SCAN, the last electron at a charge of −2 is bound hardly more deeply, if at all, than one that traps itself in the perfect crystal, which gains 0.46 eV with its self-interaction avoided. So it may belong or pass to the host, and that charge may not be stable. HSE06 often makes so wide a gap too narrow, by a few tenths of an eV or, in the widest, by over 2 eV, so levels may lie further from one edge or both than is given, and one just inside the true gap may be missed."]}, "run_times": {"this_property": ["Our DFT code, r²SCAN single point (27 atoms, 24 k-points): 29 s on 4 vCPUs (AMD EPYC).", "Our DFT code, HSE06 single point with band energies (27 atoms, 15 k-points, bands at 2 k-points): 1.8 min on 16 vCPUs (AMD EPYC).", "Our DFT code, r²SCAN single point with band energies (27 atoms, 50 k-points, bands at 4 k-points): 13 s on 16 vCPUs (AMD EPYC).", "Our DFT code, r²SCAN DFPT Γ-point phonons, permittivity and Born charges with their ground state (27 atoms, 24 k-points, further k-points of its own for the field's response): 2.1 min on 16 vCPUs (AMD EPYC).", "pydefect, finite-size charge corrections, 29 runs: 2 to 5 s each on 4 vCPUs, summing to 79 s.", "Its runs, timed or not, include those on the perfect crystal, and the semilocal search for the defect's structures."]}}